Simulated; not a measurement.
{"formula": "Ga(HF2)F2", "space_group": "C2/c", "property": "spin–orbit splittings at the band edges", "method": {"name": "r²SCAN with spin–orbit coupling", "program": "dft", "known_error": "In our tests on 11 semiconductors with no atom heavier than tellurium, r²SCAN's split-off energies were typically 5% under the measured ones (in Carrier and Wei, arXiv:cond-mat/0403409), while its gaps are usually too narrow, and its spin splittings have had only one test against measurement (Sakano et al., arXiv:1205.3005)."}, "notes": ["The bands, and so the gap, were made self-consistent with spin–orbit coupling, with no atom moved.", "The crystal has an inversion, which with time reversal keeps every level twofold, so no band's spins are split.", "The remaining notes are on the crystal's structure and ground state.", "The gap of a halide in r²SCAN+rVV10 is typically 25 to 35% too narrow, by our tests."], "structure": {"cell": {"a": 5.037, "b": 11.448, "c": 4.938, "beta": 120.56}, "sites": [["Ga", "4e", 0, 0.0711, 0.25], ["H", "4e", 0, 0.6754, 0.25], ["F", "8f", 0.2228, 0.054, 0.6922], ["F", "8f", 0.2241, 0.3179, 0.745]], "relaxed_in": "r²SCAN+rVV10", "starting_structure": "a calculated one from the Alexandria database"}, "values": {"r²SCAN_gap_without_the_coupling_eV": 6.65, "r²SCAN_gap_with_the_coupling_eV": 6.65, "valence_top_at": "Γ", "conduction_bottom_at": "Γ", "valence_spin_splitting_meV": 0, "valence_spin_splitting_coefficient_α_eV_Å": 0, "conduction_spin_splitting_meV": 0, "conduction_spin_splitting_coefficient_α_eV_Å": 0}, "ground_state": {"method": "r²SCAN+rVV10", "program": "dft", "energy_above_hull_meV_per_atom": 64, "magnetic_order": "none"}, "notes_on_the_results": {"notes": ["Without the coupling, neither edge is a threefold level that lies clear of the other bands, so no split-off energy is given."]}, "run_times": {"this_property": ["r²SCAN single point, 2 runs (12 atoms): 10 s (80 k-points) and 19 s (384 k-points) on 4 vCPUs (Intel Xeon).", "r²SCAN single point with band energies (12 atoms, 80 k-points, bands at 163 k-points): 5 s on 16 vCPUs (Intel Xeon).", "r²SCAN single point with band energies (12 atoms, 80 k-points, bands at 6 k-points): 9 s on 4 vCPUs (Intel Xeon).", "r²SCAN+SOC single point with band energies (12 atoms, 80 k-points, with a search for the band edges over many further k-points): 11 s on 16 vCPUs (Intel Xeon).", "Together these used 6.8 vCPU-minutes."]}}